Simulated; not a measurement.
{"formula": "SrCN2", "space_group": "R-3m", "property": "relaxed structure and ground state", "method": {"name": "rVV10", "program": "VASP 6.6.1", "in_general": "The crystal is relaxed with density functional theory in VASP, a plane-wave PAW code, using rVV10, a nonlocal van der Waals functional, with spin. DFT starts from a learned potential's guess (PET-MAD or PET-OMat) where that lies near the starting structure, and from the starting structure too where the guess goes far. A few collinear magnetic orders are tried wherever a moment survives, and the relaxation keeps the starting symmetry unless such an order lowers it. All this is at 0 K, for perfectly ordered crystals, without zero-point energy, spin–orbit coupling or a Hubbard U. VASP gives the energies, forces and stresses, and our own optimiser moves the atoms and the cell, with the stress corrected for the finite cutoff."}, "structure": {"cell": {"a": 3.963, "c": 15.218}, "sites": [["Sr", "3a", 0, 0, 0], ["C", "3b", 0, 0, 0.5], ["N", "6c", 0, 0, 0.4186]], "relaxed_in": "rVV10", "starting_structure": "a measured one from the Crystallography Open Database", "before_relaxation": {"space_group": "R-3m", "cell": {"a": 3.973, "c": 15.028}, "sites": [["Sr", "3a", 0, 0, 0], ["C", "3b", 0, 0, 0.5], ["N", "6c", 0, 0, 0.418]]}}, "values": {"volume_Å3_per_atom": 17.25, "density_g_per_cm3": 3.07, "formation_energy_eV_per_atom": -0.942, "band_gap_eV": 2.81, "least_direct_gap_eV": 3.75, "magnetic_order": "none"}, "measured": ["Measured at an unlisted temperature: a = 3.973 Å and c = 15.028 Å (Liao and Dronskowski, Acta Crystallographica E, 2004; COD 2204347). The relaxed volume is 0.8% larger. In the measured cell, the relaxed fractional coordinates put every atom within 0.01 Å of its measured place."], "notes_on_the_results": {"notes": ["Relaxed SrCN₂: space group R-3m, 4 atoms in the primitive cell, 17.25 Å³ per atom, 3.07 g/cm³", "Neighbours: Sr has 6 N at 2.63 Å [SrN₆ octahedron, angles 82 to 98°]. C has 2 N at 1.24 Å (180° apart). N has 1 C at 1.24 Å and 3 Sr at 2.63 Å. The shortest Sr–Sr distance is 3.96 Å.", "Formation energy: −0.942 eV per atom, from fcc Sr (space group Fm-3m), graphite (space group P6_3/mmc) and N₂ molecules.", "Magnetism: no moments survive from a start with parallel spins.", "Band gap (rVV10): 2.81 eV, indirect, from the zone-boundary point k = (0, 0, 1.5) to Γ. The least direct gap is 3.75 eV, at a point near k = (0.02, 0, 0.67). Here k is in the reciprocal axes of the conventional cell."]}, "run_times": {"this_calculation": ["VASP, rVV10 single point, 2 runs (4 atoms): 20 s (108 k-points, spin-polarised, light settings) and 22 s (320 k-points) on 16 vCPUs (AMD EPYC).", "The learned potential PET-OMat, finite-difference Hessian to precondition DFT's relaxation (4 atoms): 8 s on 4 vCPUs (Intel Xeon).", "VASP, rVV10 relaxation (4 atoms, 108 k-points, 3 steps): 41 s on 16 vCPUs (AMD EPYC).", "VASP, rVV10 single point with band energies, 2 runs (4 atoms, 196 k-points): 25 s (bands at 15 k-points) and 36 s (bands at 127 k-points) on 16 vCPUs (AMD EPYC).", "Together these used 39 vCPU-minutes."]}}